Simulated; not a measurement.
{"formula": "AgInSeS", "space_group": "Cc", "property": "spin–orbit splittings at the band edges", "method": {"name": "r²SCAN with spin–orbit coupling", "program": "dft", "known_error": "In our tests on 11 semiconductors with no atom heavier than tellurium, r²SCAN's split-off energies were typically 5% under the measured ones (in Carrier and Wei, arXiv:cond-mat/0403409), while its gaps are usually too narrow, and its spin splittings have had only one test against measurement (Sakano et al., arXiv:1205.3005)."}, "notes": ["The bands, and so the gap, were made self-consistent with spin–orbit coupling, with no atom moved.", "Coordinates of k are in the reciprocal axes of the conventional cell.", "The remaining notes are on the crystal's structure and ground state.", "r²SCAN+rVV10 puts Cu's and Ag's filled d levels too high, so such a compound's gap is typically 0.6 to 1.1 eV too narrow, and can close."], "caution": "Some of these results are doubtful; see the notes after them.", "structure": {"cell": {"a": 8.453, "b": 8.484, "c": 7.11, "beta": 126.04}, "sites": [["Ag", "4a", 0, 0.1525, 0], ["In", "4a", 0.0106, 0.3754, 0.5038], ["Se", "4a", 0.132, 0.1186, 0.7454], ["S", "4a", 0.1327, 0.3886, 0.2607]], "relaxed_in": "r²SCAN+rVV10", "starting_structure": "a calculated one from the Open Quantum Materials Database"}, "values": {"r²SCAN_gap_without_the_coupling_eV": 0.66, "r²SCAN_gap_with_the_coupling_eV": 0.64, "valence_top_at": "near k = (0, 0.03, 0)", "conduction_bottom_at": "Γ", "valence_spin_splitting_meV": 9, "valence_spin_splitting_coefficient_α_eV_Å": 0.25, "conduction_spin_splitting_meV": 1, "conduction_spin_splitting_coefficient_α_eV_Å": 0.24}, "ground_state": {"method": "r²SCAN+rVV10", "program": "dft", "energy_above_hull_meV_per_atom": 5, "magnetic_order": "none"}, "notes_on_the_results": {"notes": ["r²SCAN's gap with the coupling, 0.64 eV, is well under HSE06's with spin–orbit coupling, 1.20, which can make the spin splittings many times too large.", "Without the coupling, the valence edge at Γ has three levels within 226 meV. With it, the second pair of levels there lies 158 meV lower than the first, and the third 245 meV lower. The closest fit to one threefold level has a split-off energy of 78 meV. That doesn't count as a value, since unrelated levels can fit an energy so far under their spread by chance.", "Without the coupling, the conduction edge isn't a threefold level that lies clear of the other bands, so it gets no split-off energy.", "Spins at the valence edge: the band's two branches lie 8.6 meV apart. The edge lies 0.023 Å⁻¹ from Γ, where time reversal makes them meet, and 2.1 meV higher than the band there. Near Γ they part by 2αk, with a linear coefficient α of 0.25 eV Å roughly along [2 0 3], 0.20 along [0 1 0], and next to nothing at right angles to both. The spins mix Rashba's pattern with Dresselhaus's. Their component along any one axis makes up at most 62% of their squared length, with each direction of k weighted by its splitting squared.", "Spins at the conduction edge: the band's two branches lie 1.3 meV apart. Near Γ they part by 2αk, with a linear coefficient α of 0.24 eV Å roughly along [1 0 2], 0.18 along [0 1 0], and next to nothing at right angles to both. The spins circle round the point at right angles to k, in Rashba's pattern. Their component along any one axis makes up at most 63% of their squared length, with each direction of k weighted by its splitting squared."]}, "run_times": {"this_property": ["r²SCAN single point, 2 runs (8 atoms): 10 s (48 k-points) and 18 s (200 k-points) on 4 vCPUs.", "r²SCAN single point with band energies (8 atoms, 120 k-points, bands at 172 k-points): 12 s on 16 vCPUs (AMD EPYC).", "r²SCAN single point with band energies (8 atoms, 120 k-points, bands at 5 k-points): 27 s on 4 vCPUs (Intel Xeon).", "r²SCAN+SOC single point with band energies (8 atoms, 75 k-points, with a search for the band edges): 80 s on 16 vCPUs (AMD EPYC).", "Together these used 28 vCPU-minutes."]}}